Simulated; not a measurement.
{"material": "amorphous Nb₆₇Ti₂₀Pb₁₃ oxide", "nominal_atomic_percent": {"Nb": 20.9, "O": 68.8, "Pb": 4.06, "Ti": 6.24}, "how_its_cells_were_made": "The learned potential PET-MAD-S 1.6 cooled 6 melts of about 99 atoms (starting temperature 3300 to 3900 K) at 72 to 87 K/ps, with its pressure corrected to DFT's, to 45% of their starting temperature, and then to 300 K in a few ps. VASP, in r²SCAN+rVV10 without spin, then relaxed each glass's atoms and volume at 0 K. Springs kept the hot anions from pairing. So fast a quench leaves more disorder than a real glass has, and the composition may really crystallise or unmix.", "cell": "Number 6 of 6. One cell's values scatter about the glass's.", "atoms_in_the_cell": {"Nb": 22, "O": 71, "Pb": 4, "Ti": 6}, "structure": {"method": "A learned potential's quench, last relaxed in r²SCAN+rVV10 by our DFT code.", "cubic_cell_side_angstrom": 11.28, "positions_angstrom": {"Nb": [[3.1, 2.65, 8.95], [1.28, 0.92, 5.79], [8.09, 9.38, 2.79], [4.25, 7.87, 10.72], [7.77, 3.09, 10.65], [0.42, 9.8, 3.08], [5.05, 2.12, 3.65], [10.04, 4.64, 4.07], [7.4, 7.1, 9.35], [9.86, 1.48, 2.15], [8.42, 10.46, 8.99], [4.69, 4.17, 0.05], [1.66, 6.08, 9.72], [7.51, 8.6, 6.46], [6.93, 0.42, 1.06], [10.87, 4.34, 0.95], [4.44, 10.5, 5.52], [0.06, 1.46, 8.58], [2.11, 9.45, 8.23], [5.79, 4.06, 7.63], [6.61, 5.25, 4.91], [5.43, 11.19, 9.81]], "O": [[9.91, 3.57, 5.54], [8.97, 7.36, 7.7], [0.49, 8.6, 7.73], [3.18, 0.6, 5.81], [6.58, 5.65, 8.57], [3.67, 3.37, 4.2], [4.63, 3.77, 1.9], [2.25, 9.99, 1.67], [2.82, 7.51, 9.01], [4.06, 5.82, 10.83], [8.35, 8.13, 1.49], [5.56, 0.81, 4.92], [6.64, 4.38, 0.08], [6.34, 1.64, 10.79], [6.13, 7.39, 10.67], [5.44, 5.99, 3.65], [6.0, 9.71, 6.28], [4.97, 11.16, 0.52], [10.8, 1.07, 6.7], [6.98, 8.72, 8.47], [-0.0, 2.47, 1.02], [9.4, 4.03, 11.03], [1.49, 1.64, 9.84], [4.43, 8.66, 1.04], [4.97, 3.59, 9.42], [1.18, 2.34, 4.75], [6.37, 10.17, 2.35], [9.5, 1.26, 3.91], [6.41, 1.68, 2.3], [0.97, 4.96, 11.16], [1.4, 11.07, 7.78], [10.64, 3.08, 8.67], [9.96, 9.49, 3.51], [8.36, 5.54, 4.17], [1.75, 2.24, 7.49], [3.39, 9.47, 6.85], [10.27, 6.23, 1.38], [7.67, 3.16, 8.83], [8.75, 10.06, 7.15], [8.96, 6.61, 10.28], [4.21, 2.94, 7.27], [1.84, 9.9, 10.13], [2.43, 4.56, 8.89], [9.42, 9.02, 9.76], [5.07, 5.16, 6.33], [11.19, 5.98, 4.7], [1.16, 8.05, 3.15], [8.65, 11.04, 1.93], [0.05, 0.24, 2.14], [7.79, 8.88, 4.57], [6.72, 0.16, 8.47], [6.98, 6.87, 6.07], [8.56, 1.67, 0.59], [4.11, 9.66, 3.91], [0.41, 4.62, 2.76], [0.16, 7.6, 10.43], [4.55, 9.48, 9.64], [9.53, 3.48, 2.5], [2.72, 5.89, 4.53], [2.36, 7.43, 0.13], [0.2, 6.07, 8.52], [1.01, 10.66, 4.64], [10.98, 9.06, 1.11], [4.04, 0.94, 9.15], [6.33, 3.49, 4.17], [3.91, 0.78, 2.7], [7.29, 10.49, 10.7], [9.75, 0.49, 9.25], [7.27, 3.92, 6.44], [3.25, 2.97, 10.97], [2.68, 5.7, 2.11]], "Pb": [[9.38, 4.66, 7.64], [8.62, 1.53, 5.91], [2.02, 1.32, 0.87], [2.36, 4.16, 6.08]], "Ti": [[1.36, 6.25, 3.39], [9.85, 7.63, 0.41], [3.88, 5.05, 3.22], [1.35, 8.92, 0.27], [4.12, 10.28, 2.12], [10.49, 7.74, 8.68]]}}, "density": {"method": "The volume that VASP's r²SCAN+rVV10 gave after the learned potential's quench.", "known_error": "It was 4% from the measured density (root mean square) in 45 oxide glasses and dense films.", "g_per_cm3": 4.97}, "thermal_conductivity": {"method": "Calculated by the harmonic theory of Allen and Feldman, in r²SCAN+rVV10 without spin, by our plane-wave PAW DFT code. That relaxed the cell's atoms again at its volume, to 0.003 eV/Å, and found its force constants by perturbation theory, at 500 eV and Γ. They were interpolated to 4×4×4 wavevectors, with the long-ranged forces of the Born charges. A mode's diffusivity sums its couplings to the others by the heat flux, and we gave that sum's delta function a Gaussian's standard deviation of 1.1 meV, which is four spacings of the lower half of the modes. The modes have Bose–Einstein statistics, and the structure is frozen at every temperature. Anharmonicity, the long free paths of sound waves, any electrons' heat and a film's interfaces are left out.", "known_error": "It usually reads low, and it failed its check on films. For about 55 bulk oxide glasses at room temperature, it gave a median 0.8 of the measured value, and 0.65 to 1.1 for eight in ten. About a quarter of those were measured as diffusivities, which we multiplied by our own heat capacities. For 19 oxide and nitride films the median was 0.8 too, but that range was 0.5 to 1.6, and it predicted the changes between one laboratory's films no better than assuming none. In–Zn and In–Ga–Zn oxides read 0.45 to 0.75, and no oxide of Hf or Zr could be checked. Other temperatures are nearly unchecked, and the cold values can be much lower still, as Si₃N₄'s was at 100 K.", "at_300_k_w_per_m_k": 0.791, "along_x_y_and_z_at_300_k_w_per_m_k": [0.854, 0.816, 0.701], "by_temperature_w_per_m_k": {"100 K": 0.393, "150 K": 0.546, "200 K": 0.655, "250 K": 0.733, "300 K": 0.791, "400 K": 0.864, "500 K": 0.907, "600 K": 0.933}}, "dielectric_response": {"method": "Perturbation theory in r²SCAN+rVV10 by our DFT code, on a shifted 2×2×2 mesh, with the ions' part from the harmonic modes at Γ. One soft mode can dominate that part in a cell.", "known_error": "These weren't themselves checked against measurements. In 356 oxide cells both constants were a median 2% above those of a method in VASP, whose static constant erred by about 25% against measured oxides. That one was 1.6 to 1.8 times too high for five of nine films with much La or Zr, and only 0.4 to 0.6 of the four highest measured constants, those of Nb₂O₅, SrTa₂O₆, LaLuO₃ and a bismuth borate.", "electronic_dielectric_constant": 5.0, "static_dielectric_constant": 37.2, "mean_born_charges_e": {"Nb": 6.5, "O": -2.65, "Pb": 3.48, "Ti": 5.19}}, "run_times": ["r²SCAN+rVV10 relaxation, perturbation theory with a field and Allen–Feldman sums in our DFT code (103 atoms): 642 s on 16 vCPUs (AMD EPYC)."]}